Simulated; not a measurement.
{"series": "Loss of Br from HfBrₙ as a radical, in the gas", "what_changes": "the number of ligands, n", "about": "These values are gathered from the members' own records, and the series may have further members that aren't given here. A pair of members is compared in the methods that have both. The methods disagree on it if two put it in opposite orders, each by more than any stated margin, and it's otherwise too close to tell if one is within that margin. Signs are counted likewise. A percentage is null where the mean size is within the margin. Agreement between methods doesn't show that they're right.", "quantities": [{"quantity": "the reaction's enthalpy at 298 K, in kJ/mol", "methods_and_checks": ["Single points, in Gaussian bases, on PBE0-D3(BJ) structures, with shared vibrational and spin–orbit terms. CCSD(T) is in a triple-zeta basis, with MP2's correction to quadruple zeta. A member may never have been made. The check that follows covers only the members that are marked as within it. On 30 measured transition metals' bond enthalpies (nearly all to F, Cl or methyl, and none of them to Zr or Hf), ωB97M-V is off by a mean of 18 kJ/mol (4.8%), and passes the marks that were set beforehand."], "members": [{"member": "HfBr4", "ωB97M-V": 422.4, "PBE0-D3(BJ)": 430.9, "r²SCAN-D4": 435.8, "ωB97M(2)": 437.1, "CCSD(T)": 436.4}, {"member": "HfBr3", "note": "In ωB97M-V, HfBr2 is a mixture of spins (⟨S²⟩ is 0.24, against 0.00 for a pure singlet), and its energy isn't corrected for that.", "ωB97M-V": 412.7, "PBE0-D3(BJ)": 440.0, "r²SCAN-D4": 455.7, "ωB97M(2)": 434.3, "CCSD(T)": 425.1}, {"member": "HfBr2", "note": "In ωB97M-V, HfBr2 is a mixture of spins (⟨S²⟩ is 0.24, against 0.00 for a pure singlet), and its energy isn't corrected for that. HfBr has a degenerate ground state, whose spin–orbit lowering (about 18 kJ/mol to first order) is treated only roughly, and may be missed in part or wholly. Every method shares that error. Its own record has more doubts.", "ωB97M-V": 444.1, "PBE0-D3(BJ)": 454.3, "r²SCAN-D4": 466.7, "ωB97M(2)": 458.8, "CCSD(T)": 455.5}, {"member": "HfBr", "note": "HfBr has a degenerate ground state, whose spin–orbit lowering (about 18 kJ/mol to first order) is treated only roughly, and may be missed in part or wholly. Every method shares that error. Hf has a degenerate ground state, whose spin–orbit lowering (about 37 kJ/mol to first order) is treated only roughly, and may be missed in part or wholly. Every method shares that error. Its own record has more doubts.", "ωB97M-V": 386.8, "PBE0-D3(BJ)": 395.1, "r²SCAN-D4": 403.5, "ωB97M(2)": 401.4, "CCSD(T)": 403.1}], "agreement": {"margin": 4.0, "all methods": {"on_each_member's_sign": {"agree": 4, "disagree": 0}, "on_each_pair's_order": {"agree": 5, "disagree": 1}}, "PBE0-D3(BJ) against ωB97M-V": {"on_each_member's_sign": {"agree": 4, "disagree": 0}, "on_each_pair's_order": {"agree": 5, "disagree": 1}, "mean_difference": 13.6, "mean_absolute_difference_as_percent_of_the_mean_size": 3.3, "mean_absolute_difference_in_changes_between_members_as_percent_of_their_mean_size": 32.3}, "r²SCAN-D4 against ωB97M-V": {"on_each_member's_sign": {"agree": 4, "disagree": 0}, "on_each_pair's_order": {"agree": 5, "disagree": 1}, "mean_difference": 23.9, "mean_absolute_difference_as_percent_of_the_mean_size": 5.7, "mean_absolute_difference_in_changes_between_members_as_percent_of_their_mean_size": 52.1}, "ωB97M(2) against ωB97M-V": {"on_each_member's_sign": {"agree": 4, "disagree": 0}, "on_each_pair's_order": {"agree": 5, "disagree": 0, "too_close_to_tell": 1}, "mean_difference": 16.4, "mean_absolute_difference_as_percent_of_the_mean_size": 3.9, "mean_absolute_difference_in_changes_between_members_as_percent_of_their_mean_size": 11.6}, "CCSD(T) against ωB97M-V": {"on_each_member's_sign": {"agree": 4, "disagree": 0}, "on_each_pair's_order": {"agree": 6, "disagree": 0}, "mean_difference": 13.5, "mean_absolute_difference_as_percent_of_the_mean_size": 3.2, "mean_absolute_difference_in_changes_between_members_as_percent_of_their_mean_size": 9.0}}}, {"quantity": "the length of the bond that breaks, in Å", "methods_and_checks": ["Relaxed in PBE0-D3(BJ), in the DFT code. On 33 measured gas-phase bond lengths, PBE0-D3(BJ) is off by a mean of 0.009 Å (0.5%), and passes the marks that were set beforehand."], "members": [{"member": "HfBr4", "PBE0-D3(BJ)": 2.449}, {"member": "HfBr3", "PBE0-D3(BJ)": 2.453}, {"member": "HfBr2", "PBE0-D3(BJ)": 2.46}, {"member": "HfBr", "PBE0-D3(BJ)": 2.442}]}]}